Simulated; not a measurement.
{"formula": "Ni4Co2PdSe12", "space_group": "C2/m", "property": "orbital make-up of the electronic states", "method": {"name": "r²SCAN+rVV10, with Löwdin's projections of the states", "program": "our DFT code", "known_error": "In our tests on 61 crystals, our DFT code and VASP agreed within 0.05 eV on a centre and 1 point on a share nine times in ten, but another choice of orbitals often changes a share by 10 to 60% of itself, and typically moves a centre by 0.1 eV, or by 0.3 for an early metal's d and 0.7 for a metal's p."}, "notes": ["Our DFT code projects the states on free atoms' orbitals, made orthogonal by Löwdin's method, and our own script averages over energy, so counts and shares are approximate.", "A shell's centre is the mean energy of the middle 80% of its filled states, over all its element's atoms, and its marks are the means around their 10% and 90% points. Its count includes its share of the bonds, so a formally empty shell has one too.", "Energies are from the Fermi level, and states are counted down to −12 eV, or −17 for Se 4p. A shell may have gaps between its marks, so its centre is a mean and needn't be a level. Weight in a distant band can pull a mark far out, and the centre too.", "Densities of states are of both spins, and are converged to about 5%, except beside narrow peaks and in dips. Those at the Fermi level are averaged over about 0.1 eV, so beside a steep edge they take in its tail.", "The rest of the states lies in shells that aren't named, such as most elements' outer s, or in no orbital, as between the atoms. Most metals' empty p shells aren't projected on, so their neighbours' counts and shares take in part of that weight.", "These states are calculated without spin–orbit coupling, which would split Se 4p."], "values": {"filled_shells": {"Ni 3d": {"electrons_per_atom": 8.6, "centre_eV": -2.72, "lower_mark_eV": -4.4, "upper_mark_eV": -1.4}, "Co 3d": {"electrons_per_atom": 7.7, "centre_eV": -1.85, "lower_mark_eV": -4.1, "upper_mark_eV": -0.7}, "Pd 4d": {"electrons_per_atom": 9.0, "centre_eV": -3.15, "lower_mark_eV": -5.2, "upper_mark_eV": -1.3}, "Se 4p": {"electrons_per_atom": 4.3, "centre_eV": -3.63, "lower_mark_eV": -6.0, "upper_mark_eV": -0.9}}, "states_at_the_fermi_level_per_eV_per_atom": 0.41, "mean_states_per_eV_per_atom_in_ranges_from_the_fermi_level": {"−1.5 to 0 eV": 0.78, "−0.3 to 0 eV": 0.4, "0 to 0.3 eV": 0.43, "0 to 1.5 eV": 0.56}, "shares_at_the_fermi_level_percent": {"Se 4p": 61, "Ni 3d": 19, "Co 3d": 10, "Pd 4d": 5, "the rest": 4}, "states_at_the_fermi_level_per_eV_per_atom_of_its_element": {"Ni 3d": 0.37, "Co 3d": 0.4, "Pd 4d": 0.41, "Se 4p": 0.39}}, "structure": {"cell": {"a": 11.904, "b": 3.498, "c": 17.026, "beta": 87.68}, "sites": [["Ni", "4i", 0.313, 0, 0.5772], ["Ni", "4i", 0.46, 0, 0.1255], ["Co", "4i", 0.0594, 0, 0.2716], ["Pd", "2a", 0, 0, 0], ["Se", "4i", 0.0553, 0, 0.408], ["Se", "4i", 0.0964, 0, 0.1293], ["Se", "4i", 0.1616, 0, 0.9063], ["Se", "4i", 0.3073, 0, 0.7168], ["Se", "4i", 0.32, 0, 0.437], ["Se", "4i", 0.4317, 0, 0.2613]], "relaxed_in": "r²SCAN+rVV10", "starting_structure": "a calculated one from the Open Quantum Materials Database"}, "ground_state": {"method": "r²SCAN+rVV10", "program": "our DFT code", "energy_above_hull_meV_per_atom": 54, "magnetic_order": "none"}, "notes_on_the_results": {"notes": ["Within 1.5 eV of the Fermi level the density of states, per eV and atom and averaged over about 0.1 eV, is highest (1.27) at −1.20 eV. Within 1.5 eV of the Fermi level it is lowest (0.40) at −0.05 eV."]}, "run_times": {"this_property": ["Our DFT code, r²SCAN+rVV10 single point with density of states (19 atoms, 363 k-points, 1,600-point k-mesh for the density of states): 1.8 min on 16 vCPUs (AMD EPYC)."]}}